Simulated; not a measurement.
{"formula": "Ba8AuSb5", "space_group": "I-4", "property": "relaxed structure and formation energy", "method": {"name": "r²SCAN+rVV10", "program": "dft"}, "notes": ["A learned potential took the relaxation's first steps, and DFT finished it. No distortion of lower symmetry was looked for, except any that an order of spins or orbitals brings, so the crystal may be unstable against one.", "The values with spin–orbit coupling rest on a further run, with no atom moved. All the others leave it out.", "The hull is built from a list of measured and predicted phases of these elements, in the same method. Most of those were relaxed by a learned potential and then loosely by DFT, which in a few left the potential's cell as it was.", "In our tests the cohesive energies of 22 transition metals missed by 0.4 eV per atom on average, and a compound carries its elements' errors in proportion.", "A label such as Ba1 counts that element's sites, in the structure's order.", "The formation energy is relative to bcc Ba, fcc Au and rhombohedral Sb.", "Our list of phases has no other structure of this formula, so none was compared.", "Without spin–orbit coupling, a narrow gap in r²SCAN+rVV10 of a compound of Sb, Te, Hg or Tl can be too wide as well as too narrow.", "With spin–orbit coupling a gap in r²SCAN+rVV10 is usually too narrow, so it needn't be nearer the real one than the gap without."], "structure": {"cell": {"a": 10.411, "c": 10.387}, "sites": [["Ba", "8g", 0.0737, 0.1814, 0.3108], ["Ba", "8g", 0.0754, 0.3285, 0.9495], ["Au", "2a", 0, 0, 0], ["Sb", "2c", 0, 0.5, 0.25], ["Sb", "8g", 0.1285, 0.2518, 0.6286]], "relaxed_in": "r²SCAN+rVV10", "before_relaxation": {"source": "a calculated one from the Alexandria database", "space_group": "I-4", "cell": {"a": 10.555, "c": 10.532}, "sites": [["Ba", "8g", 0.0717, 0.1841, 0.3135], ["Ba", "8g", 0.0739, 0.3274, 0.9474], ["Au", "2a", 0, 0, 0], ["Sb", "2c", 0, 0.5, 0.25], ["Sb", "8g", 0.1292, 0.2522, 0.6288]]}}, "values": {"formation_energy_eV_per_atom": -1.256, "energy_above_hull_meV_per_atom": 0, "cohesive_energy_eV_per_atom": 3.8, "band_gap_eV": 0.91, "gap_is_direct": false, "least_direct_gap_eV": 1.01, "density_g_per_cm3": 5.62, "volume_Å3_per_atom": 40.21, "magnetic_order": "none", "formation_energy_with_spin_orbit_eV_per_atom": -1.25, "band_gap_with_spin_orbit_eV": 0.65, "least_direct_gap_with_spin_orbit_eV": 0.78, "dimensions_of_bonding": 3, "is_polar": false, "nearest_neighbours_Å": {"Ba–Sb": 3.43, "Ba–Au": 3.55}, "neighbours": {"Ba1": "5 Sb at 3.43 to 3.77 Å, 1 Au at 3.82 Å and 3 Ba (1 at 3.93, 1 at 4.05 and 1 at 4.08 Å)", "Ba2": "5 Sb at 3.47 to 3.70 Å, 1 Au at 3.55 Å and 3 Ba (1 at 3.90, 1 at 3.93 and 1 at 4.05 Å)", "Au": "8 Ba (4 at 3.55 and 4 at 3.82 Å)", "Sb1": "8 Ba (4 at 3.46 and 4 at 3.68 Å)", "Sb2": "8 Ba at 3.43 to 3.77 Å"}, "lowest_mixture_of_other_formulas": [{"formula": "Ba5AuSb3", "space_group": "P6_3/mcm", "share_of_atoms": 0.643, "formation_energy_eV_per_atom": -1.232, "structure_is_from": "our own calculations"}, {"formula": "Ba3Sb2", "space_group": "Pnma", "share_of_atoms": 0.357, "formation_energy_eV_per_atom": -1.299, "structure_is_from": "our own calculations"}], "energy_above_that_mixture_meV_per_atom": 0}, "notes_on_the_results": {"notes": ["The relaxed crystal is itself among the listed phases, one from Alexandria.", "No moments survive from a start with parallel spins.", "The band gap is indirect, from a point near k = (0.29, 0.05, 0) to the zone-boundary point k = (0.5, 0, 0.5). The least direct gap lies at a point near k = (0.46, 0.2, 0.48). Here k is in the reciprocal axes of the conventional cell."], "on_the_method": {"known_error": "On compounds with a large volume per atom in our tests, it missed measured formation enthalpies by 0.06 eV per atom and volumes by 1.7% on average. Its competing phases and elements may have used any of our builds. Put on one zero, their energies agreed within 0.13 meV per atom in nine of ten, but about one magnetic run in fifty ended in another state."}}, "run_times": {"relaxation_and_ground_state": ["The learned potential PET-MAD, first guess at the structure, which DFT may not use (14 atoms): 18 s on 4 vCPUs (AMD EPYC).", "r²SCAN+rVV10 single point, 2 runs (14 atoms, 3×3×3 k-mesh): 20 s and 24 s (spin-polarised) on 4 vCPUs (AMD EPYC).", "r²SCAN+rVV10 relaxation, 2 runs (14 atoms): 12 s (4×4×4 k-mesh, 2 steps) and 13 s (3×3×3 k-mesh, 5 steps) on 16 vCPUs (AMD EPYC).", "r²SCAN+rVV10 single point with band energies, 4 runs (14 atoms, 45 k-points): from 10 s (bands at 15 k-points) to 18 s (bands at 32 k-points) on 16 vCPUs (AMD EPYC), summing to 59 s.", "r²SCAN+rVV10+SOC single point with band energies, 2 runs (14 atoms, 3×3×3 k-mesh): 24 s (with a search for the band edges over many further k-points) and 29 s (bands at 12 k-points) on 16 vCPUs (AMD EPYC).", "Together these used 41 vCPU-minutes."]}}